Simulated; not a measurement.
{"material": "amorphous SiO₂/largely crystalline HfO₂ with an oxide layer of 75% Li and 25% W", "family": "dipole layers between amorphous silica and largely crystalline hafnia", "design": {"dopant": "Li", "codopant": "W", "share": 25}, "added_cations_1e14_per_cm2": {"Li": 5.44, "W": 1.81}, "method": "Learned potentials made this structure. NEP89 quenched the two films, and PET-MAD relaxed them, and then, with every mass set to 25 u, melted the middle of the stack at 5000 K, held it at 3200 K for 4.5 ps, cooled it to 1400 K in 9 ps and then to 100 K, and relaxed it. r²SCAN at 500 eV (PAW, Γ point, dipole correction) then relaxed it for up to 12 steps, towards 0.12 eV/Å. Atoms tagged 0 stayed where the potentials put them, and those tagged 2 moved as one body. The undoped stacks' and crystalline oxides' values were calculated beforehand in the DFT code, with the same PAW files. A threshold shift is the vacuum step of a blank, which is the same stack with a layer of HfO₂, less this stack's.", "check_against_measurements": "This method missed its check: for six elements, differences between mean shifts were 0.32 V off, where 0.25 was allowed and predicting no change gives 0.44. That supports a large change's direction, and not its size. The other quantities are unchecked. No measured shift was compared for Li. No measured shift was compared for W.", "limits": "There is no silicon channel, gate metal or fixed charge, and the layer was put at the interface by hand. The potentials have no explicit long-range electrostatics. PET-MAD's energies favour large dipoles more than r²SCAN's do, so it probably exaggerates differences between layers. The slab's free faces can set its gap. The melt's height is fixed by an assumed volume for each oxide, which the added thickness mostly repeats.", "note": "This is one small glass. Its step scatters from glass to glass by 0.6 to 1.2 V, depending on the layer, so only the mean of many is a prediction. A state's shares are as the DFT code divides it among the atoms, and another division would give other shares.", "zero_of_the_shifts": "The blank only adds HfO₂ to HfO₂, which should shift nothing, yet its vacuum step lies 0.26 ± 0.05 V from that of the stack with no layer, for an unknown cause. So the zero of these shifts is unsure by about that much, and those from the blank were mostly more negative than the measured ones.", "threshold_shift_of_all_cells_V": {"mean": -0.741, "standard_error": 0.079, "cells": 127, "mean_from_the_stack_with_no_layer": -0.474}, "r2SCAN": {"vacuum_step_hafnia_less_silica_eV": -0.926, "slab_gap_eV": 3.793, "highest_filled_state_shares": {"O": 0.93, "Si": 0.04, "Hf": 0.0, "W": 0.0, "Li": 0.03}, "lowest_empty_state_shares": {"O": 0.4, "Si": 0.01, "Hf": 0.11, "W": 0.47, "Li": 0.01}, "threshold_shift_V": -0.896, "largest_force_left_eV_per_angstrom": 0.085, "dopants": {"Li": {"effective_coordination_number": 3.11, "oxygen_bond_angstrom": 1.962, "share_of_its_oxygens_on_Si": 0.45, "share_of_its_oxygens_on_Hf": 0.75}, "W": {"effective_coordination_number": 3.95, "oxygen_bond_angstrom": 1.784, "share_of_its_oxygens_on_Si": 0.12, "share_of_its_oxygens_on_Hf": 0.62}}, "Si_O_Si_bridges": 43, "oxygens_on_one_Si": 10, "O_O_bonds": 0}, "structure_from_the_learned_potentials": {"cell_angstrom": [10.5, 10.5, 28.0], "elements": "O O Si O O O O O O Si Si Si Si O O Si O Si O O O Si Si O O Si O O Si O O O O Si O Si Si O O Si O O O O O O O O Si O O O Si O O O O Si Si Si Si O Si Si O O O O O Si O O Hf O O Hf O Hf Hf O O O Hf Hf O O Hf O Hf O Hf O O O Hf O Hf O O O O O Hf O O O O O O O O O O O O O O O O Hf O O Hf Hf O O O Hf O O Hf Hf O O O Hf O O Hf Hf O Hf Hf Hf O W Li O O Li W Li O Li O O O O O Li Li", "tags": "11001001010010001110111011101010100111100110100101100101011000010011101021212121212121112222221211111221222211121111211111121122221122221221212211111111111111111", "positions_angstrom": [[4.624, 0.398, 16.454], [4.488, 8.417, 9.772], [0.344, 5.976, 6.088], [9.718, 9.804, 5.277], [5.039, 1.716, 9.921], [4.152, 6.838, 7.775], [7.251, 0.693, 5.161], [9.63, 4.984, 10.865], [0.529, 8.757, 7.395], [5.948, 0.584, 10.724], [0.458, 9.596, 8.767], [3.5, 6.407, 6.348], [6.339, 6.524, 12.82], [6.832, 5.11, 6.638], [0.654, 3.058, 7.82], [5.507, 4.121, 6.506], [6.824, 10.286, 9.634], [9.522, 8.581, 11.256], [7.823, 5.62, 9.013], [6.113, 8.684, 7.78], [2.284, 2.101, 9.73], [5.462, 3.3, 9.608], [8.292, 5.845, 10.554], [4.323, 5.068, 5.891], [0.533, 8.019, 11.659], [1.714, 9.144, 11.304], [3.486, 3.242, 12.742], [5.189, 3.599, 8.014], [0.848, 2.088, 9.092], [5.562, 2.706, 5.634], [7.246, 7.112, 14.022], [8.28, 10.356, 7.364], [7.043, 1.13, 11.748], [6.818, 10.139, 8.047], [4.544, 0.043, 5.244], [0.218, 0.99, 15.627], [4.762, 4.091, 12.322], [4.853, 10.214, 11.506], [9.743, 9.424, 9.859], [5.759, 1.071, 5.798], [3.595, 9.379, 7.395], [5.631, 7.77, 12.074], [7.019, 3.241, 10.175], [9.48, 6.137, 7.018], [4.711, 4.291, 10.668], [8.721, 3.647, 7.368], [3.735, 7.748, 5.386], [1.794, 9.187, 9.651], [0.486, 8.895, 5.761], [10.121, 2.455, 10.104], [8.587, 7.401, 10.742], [1.92, 6.02, 6.566], [4.563, 8.34, 8.199], [8.768, 3.001, 12.266], [1.916, 9.595, 5.316], [5.045, 5.51, 13.224], [0.292, 7.362, 5.192], [4.51, 8.639, 11.365], [7.285, 2.727, 11.74], [8.717, 0.44, 5.893], [3.476, 9.358, 5.767], [0.119, 4.393, 5.609], [10.071, 3.192, 6.603], [10.041, 3.474, 11.356], [9.642, 1.796, 5.891], [0.574, 0.648, 8.391], [3.022, 8.353, 11.887], [0.91, 3.383, 12.15], [6.12, 3.289, 12.68], [8.234, 5.179, 7.505], [8.999, 9.216, 12.653], [5.866, 0.78, 7.394], [6.58, 5.923, 21.312], [7.651, 2.896, 17.833], [4.831, 7.037, 21.022], [4.688, 4.437, 18.617], [6.579, 4.55, 22.785], [4.672, 0.591, 18.469], [1.333, 3.26, 22.413], [10.039, 5.856, 19.284], [3.082, 4.55, 22.783], [3.405, 6.106, 19.229], [8.331, 8.51, 22.408], [6.904, 6.56, 17.355], [1.334, 9.765, 20.826], [3.657, 9.291, 18.173], [7.997, 9.495, 18.524], [10.153, 7.099, 14.675], [3.08, 5.923, 21.31], [3.08, 9.8, 22.784], [10.081, 0.677, 21.308], [10.081, 4.553, 22.785], [3.081, 2.11, 22.839], [6.581, 7.359, 22.837], [1.506, 5.765, 18.575], [1.332, 4.514, 20.829], [3.474, 5.723, 15.39], [9.988, 2.663, 19.441], [7.555, 0.175, 16.832], [1.828, 9.428, 16.322], [4.924, 2.559, 18.045], [8.329, 4.515, 20.83], [8.331, 3.259, 22.412], [3.316, 3.765, 15.458], [10.081, 2.111, 22.837], [3.08, 7.359, 22.835], [4.831, 1.788, 21.022], [10.081, 7.362, 22.836], [6.453, 2.356, 15.305], [2.676, 3.873, 18.528], [2.242, 5.613, 13.896], [8.329, 9.764, 20.824], [3.51, 9.938, 14.244], [0.268, 4.162, 17.599], [6.638, 7.992, 18.712], [2.721, 0.953, 19.158], [8.33, 7.039, 21.021], [1.82, 5.978, 16.557], [6.564, 0.336, 19.187], [8.792, 8.441, 14.652], [1.211, 1.617, 14.544], [1.207, 7.725, 18.411], [10.364, 5.512, 15.925], [6.581, 0.674, 21.312], [9.364, 2.034, 15.661], [5.167, 5.529, 16.919], [10.08, 9.803, 22.778], [1.332, 8.51, 22.409], [4.831, 9.761, 20.828], [1.332, 1.791, 21.022], [8.907, 4.248, 18.78], [1.448, 9.584, 18.398], [4.832, 4.512, 20.827], [6.582, 2.109, 22.838], [6.582, 9.8, 22.784], [4.832, 8.507, 22.411], [9.94, 9.973, 18.753], [8.331, 1.79, 21.021], [3.081, 0.674, 21.313], [1.842, 3.513, 13.958], [1.331, 7.039, 21.02], [1.249, 2.497, 18.618], [10.08, 5.925, 21.313], [4.832, 3.258, 22.41], [4.218, 7.728, 15.702], [3.576, 9.423, 15.87], [1.021, 6.795, 13.122], [7.144, 5.624, 11.701], [0.04, 4.18, 14.661], [2.234, 1.83, 11.564], [7.715, 1.887, 16.384], [0.018, 0.188, 13.114], [9.972, 10.137, 15.094], [3.405, 0.867, 9.099], [8.114, 8.159, 16.607], [6.71, 5.322, 19.031], [8.531, 5.399, 16.951], [1.396, 0.061, 11.905], [0.856, 1.144, 17.148], [4.608, 7.993, 19.251], [4.576, 2.404, 15.92]]}, "structure_after_r2SCAN": {"cell_angstrom": [10.5, 10.5, 28.0], "elements": "O O Si O O O O O O Si Si Si Si O O Si O Si O O O Si Si O O Si O O Si O O O O Si O Si Si O O Si O O O O O O O O Si O O O Si O O O O Si Si Si Si O Si Si O O O O O Si O O Hf O O Hf O Hf Hf O O O Hf Hf O O Hf O Hf O Hf O O O Hf O Hf O O O O O Hf O O O O O O O O O O O O O O O O Hf O O Hf Hf O O O Hf O O Hf Hf O O O Hf O O Hf Hf O Hf Hf Hf O W Li O O Li W Li O Li O O O O O Li Li", "tags": "11001001010010001110111011101010100111100110100101100101011000010011101021212121212121112222221211111221222211121111211111121122221122221221212211111111111111111", "positions_angstrom": [[4.392, 0.655, 16.227], [4.463, 8.481, 9.761], [0.344, 5.976, 6.088], [9.718, 9.804, 5.277], [5.069, 1.746, 9.93], [4.152, 6.838, 7.775], [7.251, 0.693, 5.161], [9.607, 5.034, 10.771], [0.529, 8.757, 7.395], [5.974, 0.612, 10.729], [0.458, 9.596, 8.767], [3.5, 6.407, 6.348], [6.296, 6.564, 12.801], [6.832, 5.11, 6.638], [0.654, 3.058, 7.82], [5.507, 4.121, 6.506], [6.827, 10.299, 9.634], [9.459, 8.665, 11.201], [7.779, 5.657, 8.988], [6.113, 8.684, 7.78], [2.311, 2.111, 9.678], [5.474, 3.33, 9.602], [8.266, 5.903, 10.519], [4.323, 5.068, 5.891], [0.458, 8.126, 11.666], [1.682, 9.191, 11.291], [3.488, 3.275, 12.734], [5.189, 3.599, 8.014], [0.858, 2.082, 9.081], [5.562, 2.706, 5.634], [7.115, 7.192, 14.047], [8.28, 10.356, 7.364], [7.077, 1.183, 11.733], [6.818, 10.139, 8.047], [4.544, 0.043, 5.244], [-0.055, 1.279, 15.441], [4.754, 4.126, 12.293], [4.895, 10.247, 11.532], [9.704, 9.48, 9.806], [5.759, 1.071, 5.798], [3.595, 9.379, 7.395], [5.598, 7.79, 12.023], [7.04, 3.291, 10.138], [9.48, 6.137, 7.018], [4.708, 4.327, 10.639], [8.721, 3.647, 7.368], [3.735, 7.748, 5.386], [1.763, 9.142, 9.644], [0.486, 8.895, 5.761], [10.102, 2.45, 10.057], [8.572, 7.454, 10.676], [1.92, 6.02, 6.566], [4.563, 8.34, 8.199], [8.795, 3.066, 12.21], [1.916, 9.595, 5.316], [5.017, 5.543, 13.178], [0.292, 7.362, 5.192], [4.485, 8.692, 11.352], [7.31, 2.782, 11.697], [8.717, 0.44, 5.893], [3.476, 9.358, 5.767], [0.119, 4.393, 5.609], [10.071, 3.192, 6.603], [10.039, 3.532, 11.253], [9.642, 1.796, 5.891], [0.574, 0.648, 8.391], [2.998, 8.428, 11.88], [0.96, 3.503, 11.942], [6.132, 3.344, 12.615], [8.234, 5.179, 7.505], [8.852, 9.332, 12.537], [5.866, 0.78, 7.394], [6.32, 6.15, 21.039], [7.417, 3.032, 17.696], [4.572, 7.263, 20.748], [4.436, 4.674, 18.361], [6.319, 4.777, 22.511], [4.428, 0.824, 18.229], [1.073, 3.486, 22.139], [9.777, 6.1, 19.008], [2.822, 4.777, 22.51], [3.148, 6.366, 18.955], [8.072, 8.736, 22.135], [6.667, 6.782, 17.08], [1.074, 9.991, 20.552], [3.416, 9.534, 17.902], [7.744, 9.713, 18.255], [10.004, 7.337, 14.535], [2.82, 6.15, 21.036], [2.821, 10.027, 22.511], [9.822, 0.903, 21.035], [9.821, 4.779, 22.512], [2.822, 2.336, 22.566], [6.322, 7.586, 22.564], [1.251, 6.05, 18.305], [1.073, 4.741, 20.555], [3.261, 5.968, 15.206], [9.748, 2.93, 19.22], [7.267, 0.383, 16.539], [1.592, 9.699, 16.074], [4.678, 2.796, 17.825], [8.07, 4.741, 20.556], [8.072, 3.486, 22.138], [3.074, 4.004, 15.365], [9.822, 2.338, 22.563], [2.821, 7.586, 22.561], [4.572, 2.014, 20.748], [9.822, 7.589, 22.563], [6.194, 2.692, 15.159], [2.435, 4.135, 18.287], [2.192, 5.768, 13.613], [8.07, 9.991, 20.551], [3.305, 10.205, 14.036], [0.028, 4.394, 17.352], [6.344, 8.23, 18.422], [2.474, 1.19, 18.902], [8.071, 7.265, 20.747], [1.553, 6.226, 16.292], [6.32, 0.564, 18.918], [8.643, 8.665, 14.529], [0.952, 1.841, 14.337], [0.956, 8.001, 18.158], [10.104, 5.674, 15.694], [6.321, 0.9, 21.038], [9.106, 2.327, 15.465], [4.929, 5.752, 16.661], [9.821, 10.029, 22.504], [1.073, 8.736, 22.135], [4.571, 9.988, 20.554], [1.073, 2.018, 20.748], [8.653, 4.474, 18.527], [1.18, 9.861, 18.137], [4.572, 4.739, 20.553], [6.322, 2.336, 22.564], [6.322, 10.027, 22.51], [4.572, 8.734, 22.137], [9.683, 10.242, 18.506], [8.071, 2.017, 20.747], [2.821, 0.9, 21.039], [1.746, 3.704, 13.79], [1.071, 7.266, 20.746], [1.018, 2.764, 18.415], [9.821, 6.151, 21.039], [4.572, 3.485, 22.137], [3.994, 7.973, 15.477], [3.347, 9.672, 15.656], [0.78, 6.816, 13.022], [7.166, 5.69, 11.712], [-0.086, 4.464, 14.337], [2.3, 1.878, 11.519], [7.451, 2.118, 16.186], [0.035, 0.384, 13.028], [9.731, 10.4, 14.946], [3.498, 0.993, 8.958], [7.983, 8.39, 16.478], [6.462, 5.571, 18.762], [8.25, 5.555, 16.672], [1.373, 0.14, 11.815], [0.596, 1.423, 16.944], [4.366, 8.214, 18.957], [4.338, 2.644, 15.748]]}, "run_times": ["melt and quench of 2 cells with the learned potential PET-MAD, 64 runs (161 atoms): 2,930 to 5,419 s each on 4 vCPUs (AMD EPYC, Intel Xeon).", "r²SCAN relaxation, 127 runs (161 atoms): 95 to 744 s each on 16 vCPUs (AMD EPYC, Intel Xeon).", "HSE06 single point, 4 runs (161 atoms): 447 to 603 s each on 16 vCPUs (AMD EPYC, Intel Xeon)."]}